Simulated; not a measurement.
{"series": "H2O* + O* → 2 OH* on Ru(10-15)", "what_changes": "the layer that covers the face", "about": "These values are gathered from the members' own records, and the series may have further members that aren't given here. A pair of members is compared in the methods that have both. The methods disagree on it if two put it in opposite orders, each by more than any stated margin, and it's otherwise too close to tell if one is within that margin. Signs are counted likewise. A percentage is null where the mean size is within the margin. Agreement between methods doesn't show that they're right.", "quantities": [{"quantity": "the top above the reactants, in eV", "methods_and_checks": ["Plane-wave PAW DFT. rev-vdW-DF2 made the structures and vibrations, from starts that learned potentials proposed, and r²SCAN+rVV10, optB88-vdW and RPBE are single points on those structures. optB88-vdW is close kin to rev-vdW-DF2, so their agreement shows little. RPBE has no dispersion, so it binds large fragments too weakly, to the slab and to each other. A star marks what is adsorbed. Energies are electronic, with no zero-point energy unless they say so. PET-MAD ran with D3 dispersion. A covered cell keeps its whole layer, and no barrier to getting through that is counted. Against 15 barriers of small molecules on Ru, Rh, Ir and NiAl, derived from measurements (three are those of functionals that match molecular beams, one of them RPBE), the mean absolute error was 0.41 eV (46% of the mean size) in rev-vdW-DF2, 0.50 (55%) in r²SCAN+rVV10, 0.35 (39%) in optB88-vdW and 0.16 (18%) in RPBE. On average rev-vdW-DF2 put the 7 from the gas 0.56 eV (77%) too low, the 5 splittings on the surface 0.29 eV (31%) too low and the 3 recombinations 0.28 eV (22%) too high. In rev-vdW-DF2, 29 differences between them of over 0.2 eV (0.87 on average) were 58% off, and 86% had the right sign. So rev-vdW-DF2 missed our pass mark (0.2 eV and 25%, with differences under 50% off and 85% right in sign). RPBE met it. Trends between faces are barely tested. No measured case had a halogen, a precursor or a large ligand, or was on Mo or a silicide. That check is of clean faces. Among spectators only two values were checked, water's binding among O on Ru and CO's barrier to burning among O on Rh (with 0.44 of a layer, against the measured 0.5), and the mean absolute error was 0.18 eV (20% of the mean size) in rev-vdW-DF2, 0.33 (37%) in r²SCAN+rVV10, 0.18 (21%) in optB88-vdW and 0.27 (30%) in RPBE. These are too few for a pass."], "members": [{"member": "none", "rev-vdW-DF2": 0.48, "r²SCAN+rVV10": 0.53, "optB88-vdW": 0.45, "RPBE": 0.71}, {"member": "O*, 12 in the cell, or 8.9 a nm²", "note": "Its own record lists doubts. ", "rev-vdW-DF2": 0.35, "r²SCAN+rVV10": 0.26, "optB88-vdW": 0.43, "RPBE": 0.47}], "agreement": {"margin": 0.05, "all methods but RPBE": {"on_each_member's_sign": {"agree": 2, "disagree": 0}, "on_each_pair's_order": {"agree": 0, "disagree": 0, "too_close_to_tell": 1}}, "all methods": {"on_each_member's_sign": {"agree": 2, "disagree": 0}, "on_each_pair's_order": {"agree": 0, "disagree": 0, "too_close_to_tell": 1}}, "r²SCAN+rVV10 against rev-vdW-DF2": {"on_each_member's_sign": {"agree": 2, "disagree": 0}, "on_each_pair's_order": {"agree": 1, "disagree": 0}, "mean_difference": -0.02, "mean_absolute_difference_as_percent_of_the_mean_size": 16.9, "mean_absolute_difference_in_changes_between_members_as_percent_of_their_mean_size": 107.7}, "optB88-vdW against rev-vdW-DF2": {"on_each_member's_sign": {"agree": 2, "disagree": 0}, "on_each_pair's_order": {"agree": 0, "disagree": 0, "too_close_to_tell": 1}, "mean_difference": 0.025, "mean_absolute_difference_as_percent_of_the_mean_size": 13.3, "mean_absolute_difference_in_changes_between_members_as_percent_of_their_mean_size": 84.6}, "RPBE against rev-vdW-DF2": {"on_each_member's_sign": {"agree": 2, "disagree": 0}, "on_each_pair's_order": {"agree": 1, "disagree": 0}, "mean_difference": 0.175, "mean_absolute_difference_as_percent_of_the_mean_size": 42.2, "mean_absolute_difference_in_changes_between_members_as_percent_of_their_mean_size": 84.6}}}]}